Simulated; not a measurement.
{"formula": "TlCrO4F", "space_group": "C2/m", "property": "electric field gradients and quadrupole couplings", "method": {"name": "r²SCAN", "program": "dft", "known_error": "In our tests on 74 crystals, 83 quadrupole couplings of various elements lay typically 10% from the measured ones, and within 25% four times in five, though small ones can be far off."}, "notes": ["The gradients are for atoms at rest. Vzz is the tensor's principal value of largest size. A coupling is the size of eQVzz/h, for the isotope's tabulated quadrupole moment Q (Stone, IAEA, INDC(NDS)-0833, 2021). A site's number counts its element's sites in the structure's order.", "Spin–orbit coupling is left out, which can move the gradients at and beside Tl. In our tests it moved some heavy elements' by next to nothing, and Bi's in Bi₂Se₃ by over half.", "We haven't compared a gradient at Tl with measurement, so the known error doesn't cover it.", "The remaining notes are on the crystal's structure and ground state.", "The gap in r²SCAN is typically 20 to 30% too narrow, by our tests."], "caution": "Some of these results are doubtful; see the notes after them.", "structure": {"cell": {"a": 8.56, "b": 7.032, "c": 8.793, "beta": 119.84}, "sites": [["Tl", "4i", 0.1705, 0, 0.2175], ["Cr", "4i", 0.3412, 0, 0.6788], ["O", "4i", 0.178, 0, 0.472], ["O", "4i", 0.4677, 0, 0.3188], ["O", "8j", 0.1759, 0.3121, 0.2202], ["F", "4i", 0.1248, 0, 0.9492]], "relaxed_in": "r²SCAN", "starting_structure": "a calculated one from the Alexandria database"}, "values": {"sites": {"Tl": {"Vzz_1e21_V_per_m2": 8.06, "asymmetry": 0.17}, "Cr": {"Vzz_1e21_V_per_m2": -0.92, "asymmetry": 0.42, "isotope": "53Cr", "quadrupole_coupling_size_MHz": 3.34, "highest_NQR_line_MHz": 1.72}, "O1": {"Vzz_1e21_V_per_m2": 6.4, "asymmetry": 0.21, "Vzz_axis": "at 27° to its shortest bond (to Cr)", "isotope": "17O", "quadrupole_coupling_size_MHz": 3.96, "highest_NQR_line_MHz": 1.18}, "O2": {"Vzz_1e21_V_per_m2": 5.98, "asymmetry": 0.31, "Vzz_axis": "towards a neighbouring Cr", "isotope": "17O", "quadrupole_coupling_size_MHz": 3.7, "highest_NQR_line_MHz": 1.09}, "O3": {"Vzz_1e21_V_per_m2": 6.78, "asymmetry": 0.25, "Vzz_axis": "at 20° to its shortest bond (to Cr)", "isotope": "17O", "quadrupole_coupling_size_MHz": 4.2, "highest_NQR_line_MHz": 1.24}, "F": {"Vzz_1e21_V_per_m2": -9.53, "asymmetry": 0.93}}}, "ground_state": {"method": "r²SCAN", "program": "dft", "energy_above_hull_meV_per_atom": 39, "magnetic_order": "none"}, "notes_on_the_results": {"notes": ["By Löwdin's projections, O1's p orbital along the axis of Vzz holds 1.47 electrons, and the two across it 1.63 each on average; O2's p orbital along the axis of Vzz holds 1.47 electrons, and the two across it 1.62 each on average; O3's p orbital along the axis of Vzz holds 1.46 electrons, and the two across it 1.63 each on average. These counts move charge from anions to cations, so they compare only between sites with like neighbours, and to about 0.03 electron. In our tests an imbalance of under 0.2 electron followed the gradient poorly.", "Where the asymmetry is near 1, Vzz's sign and axis say little."]}, "run_times": {"this_property": ["r²SCAN single point with electric field gradients (14 atoms, 180 k-points): 33 s on 4 vCPUs (Intel Xeon).", "r²SCAN single point (14 atoms, 180 k-points): 50 s on 4 vCPUs (Intel Xeon).", "Together these used 5.5 vCPU-minutes."]}}